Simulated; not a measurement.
{"material": "amorphous Si₈₂Al₁₈ oxynitride with 67% N", "family": "silicate glasses and oxynitrides", "design": {"base": "Si", "second": "Al", "second_percent": 18, "third": null, "third_percent": 0, "fourth": null, "fourth_percent": 0, "nitrogen": 67}, "nominal_atomic_percent": {"Al": 7.41, "N": 39.44, "O": 19.42, "Si": 33.73}, "method": "One cell of this glass, which learned potentials quenched from the melt and DFT then relaxed. One cell's values scatter about the glass's. Springs kept the hot anions from pairing. So fast a quench leaves more disorder than a real glass has, and the composition may really crystallise or unmix. VASP then calculated the cells in r²SCAN+rVV10 at one k-point, without spin. A learned potential proposes how the ions follow a strain or a field, and directions in which it slides are pinned. That can leave one cell's modulus a fifth too high. The moduli are Voigt's averages, an upper bound. Neighbours are counted within 1.32 times the cation's usual distance to its three nearest anions, and their means are over the cations. The mean bond length averages each kind of bond's median. The formation energy is from the elements' crystals and molecules, with no correction. The electrons' responses are plain r²SCAN's. The spectrum is of independent electrons on a finer mesh, with the empty bands raised by HSE06's shift. Tauc's line is fitted where α is 30,000 to 200,000 per cm, and no gap is given where it ends well below the cells' lowest transitions. The index is at 633 nm, from ε∞ in a finite field, with that spectrum's dispersion.", "check_against_measurements": {"summary": "Against measurements on dense films and bulk glasses of oxides and oxynitrides, this method's mean error, and its root-mean-square error in a change, were: density 1% low and 5% (45 cases); Young's modulus 18% low and 21% (29 cases); index 1% high and 3% (34 cases); dielectric constant κ 3% low and 37% (76 cases); Tauc gap 13% low and 23% (31 cases, and 1 with no value). Over amorphous materials of all sorts, they were 1% high and 2% for 50 bond lengths, and 1% high and 13% for 53 coordination numbers. No formation energy or thermal conductivity was compared.", "properties": {"density": {"bar": "met", "least_change_taken_as_resolved": "12%"}, "Young's modulus": {"bar": "missed, with an error in a change of 21% (23% among films), against a bar of 11% and 64% for predicting no change", "least_change_taken_as_resolved": "26%"}, "refractive index": {"bar": "missed, with an error in a change of 4.1% among films, against a bar of 3.5% and 19% for predicting no change", "least_change_taken_as_resolved": "7%"}, "dielectric constant κ": {"bar": "missed, with an error in a change of 37% (45% among films), against a bar of 15% and 90% for predicting no change", "least_change_taken_as_resolved": "45%"}, "Tauc gap": {"bar": "missed, with an error in a change of 23%, against a bar of 9% and 39% for predicting no change", "least_change_taken_as_resolved": "26%"}, "mean bond length": {"bar": "missed, with an error in a change of 2.7% among films, against a bar of 2% and 22% for predicting no change", "least_change_taken_as_resolved": "4%"}, "mean coordination number": {"bar": "missed, with an error in a change of 13% (15% among films), against a bar of 10% and 69% for predicting no change", "least_change_taken_as_resolved": "17%"}}}, "atoms_in_the_cell": {"Al": 7, "N": 39, "O": 18, "Si": 33}, "density_g_per_cm3": 3.081, "youngs_modulus_gpa": 251.607, "mean_coordination": 4.125, "mean_bond_length_angstrom": 1.751, "formation_energy_ev_per_atom": -1.674, "static_dielectric_constant": 8.169, "refractive_index": 1.919, "tauc_gap_ev": 5.283, "bulk_modulus_gpa": 159.855, "shear_modulus_gpa": 101.645, "electronic_dielectric_constant": 3.598, "hse06_gap_between_levels_at_gamma_ev": 4.614, "failures": [], "structure_from_the_learned_potential": {"cubic_cell_side_angstrom": 10.171, "positions_angstrom": {"Al": [[1.332, 2.26, 9.837], [7.031, 3.578, 3.646], [8.873, 8.746, 6.626], [6.507, 1.682, 5.383], [8.212, 5.09, 1.817], [8.892, 0.78, 0.22], [5.435, 4.434, 1.189]], "N": [[7.398, 0.642, 1.367], [4.412, 0.217, 1.181], [8.013, 7.417, 0.821], [0.94, 7.932, 2.181], [1.505, 9.53, 4.688], [2.729, 2.263, 0.926], [5.414, 3.232, 4.727], [5.631, 2.653, 2.129], [0.972, 1.058, 8.423], [9.39, 1.339, 3.391], [8.299, 1.123, 8.717], [9.972, 2.183, 0.701], [3.86, 10.009, 8.386], [0.683, 6.942, 9.402], [4.418, 6.53, 3.999], [6.617, 7.944, 3.282], [1.587, 0.076, 2.04], [4.968, 8.734, 5.743], [4.759, 5.72, 6.616], [6.061, 0.943, 6.962], [9.031, 9.156, 3.072], [10.109, 7.503, 5.851], [7.168, 3.573, 7.858], [1.098, 3.473, 2.841], [6.753, 0.341, 4.163], [2.974, 4.237, 4.947], [9.097, 6.419, 3.474], [3.684, 4.357, 2.367], [4.548, 4.516, 9.568], [6.42, 6.257, 8.886], [5.654, 1.945, 9.548], [3.368, 1.488, 3.561], [9.967, 9.388, 0.114], [9.935, 5.476, 1.317], [9.345, 0.394, 6.266], [8.062, 2.75, 5.221], [6.58, 5.146, 2.806], [3.217, 0.812, 6.28], [1.038, 2.125, 5.172]], "O": [[4.548, 3.218, 7.238], [2.67, 7.191, 5.727], [1.687, 8.622, 7.503], [8.325, 5.329, 6.123], [9.667, 2.962, 7.222], [2.591, 8.674, 10.113], [5.357, 6.61, 1.251], [8.521, 3.551, 2.634], [9.105, 5.051, 9.006], [7.187, 4.416, 0.432], [8.59, 8.202, 8.281], [5.575, 8.592, 9.803], [3.484, 6.848, 8.62], [7.521, 8.265, 5.72], [0.311, 4.783, 5.14], [1.753, 5.951, 3.344], [2.913, 2.359, 8.657], [1.55, 4.269, 10.157]], "Si": [[0.418, 6.388, 2.539], [4.414, 3.003, 8.873], [4.665, 10.123, 6.832], [9.515, 1.607, 5.076], [4.288, 7.133, 5.637], [0.613, 9.336, 3.206], [0.267, 5.359, 9.928], [6.415, 7.282, 0.098], [7.456, 4.81, 9.031], [6.456, 8.918, 4.749], [4.439, 4.133, 5.935], [1.208, 9.031, 0.927], [4.414, 2.845, 3.335], [3.208, 5.404, 3.676], [5.846, 1.325, 1.039], [4.231, 9.47, 9.937], [2.556, 0.922, 7.861], [1.355, 3.684, 4.576], [3.015, 0.961, 1.944], [6.827, 1.805, 8.285], [5.728, 6.573, 2.92], [2.236, 3.703, 1.566], [1.439, 8.229, 5.89], [8.354, 3.752, 6.612], [7.998, 0.368, 2.955], [9.313, 7.979, 9.672], [8.215, 7.75, 2.665], [2.095, 7.664, 8.76], [9.639, 1.324, 7.689], [9.472, 6.084, 5.197], [9.856, 2.606, 2.301], [4.78, 5.793, 8.402], [2.293, 0.941, 4.877]]}}, "structure_relaxed_by_dft": {"cubic_cell_side_angstrom": 10.167, "positions_angstrom": {"Al": [[1.343, 2.277, 9.821], [7.016, 3.566, 3.627], [8.866, 8.733, 6.621], [6.496, 1.684, 5.377], [8.213, 5.085, 1.821], [8.899, 0.779, 0.219], [5.443, 4.45, 1.185]], "N": [[7.404, 0.641, 1.363], [4.42, 0.217, 1.192], [8.009, 7.418, 0.814], [0.926, 7.931, 2.185], [1.501, 9.533, 4.69], [2.737, 2.261, 0.929], [5.404, 3.238, 4.731], [5.652, 2.656, 2.146], [0.967, 1.06, 8.42], [9.406, 1.323, 3.392], [8.291, 1.125, 8.717], [9.983, 2.181, 0.699], [3.866, 10.014, 8.39], [0.691, 6.942, 9.402], [4.416, 6.529, 3.995], [6.605, 7.953, 3.263], [1.597, 0.064, 2.043], [4.971, 8.733, 5.738], [4.749, 5.721, 6.614], [6.062, 0.948, 6.96], [9.02, 9.152, 3.068], [10.11, 7.495, 5.858], [7.167, 3.568, 7.855], [1.102, 3.461, 2.851], [6.75, 0.346, 4.163], [2.966, 4.246, 4.956], [9.082, 6.413, 3.474], [3.689, 4.35, 2.378], [4.544, 4.516, 9.575], [6.421, 6.248, 8.881], [5.651, 1.946, 9.553], [3.369, 1.489, 3.564], [9.965, 9.384, 0.106], [9.927, 5.468, 1.313], [9.334, 0.379, 6.267], [8.051, 2.743, 5.202], [6.58, 5.147, 2.799], [3.221, 0.805, 6.281], [1.043, 2.119, 5.173]], "O": [[4.538, 3.227, 7.245], [2.669, 7.195, 5.724], [1.694, 8.63, 7.502], [8.31, 5.328, 6.117], [9.65, 2.944, 7.194], [2.591, 8.684, 10.109], [5.351, 6.597, 1.241], [8.513, 3.537, 2.628], [9.109, 5.051, 8.994], [7.192, 4.42, 0.427], [8.579, 8.198, 8.275], [5.574, 8.59, 9.801], [3.492, 6.855, 8.617], [7.527, 8.249, 5.695], [0.303, 4.781, 5.145], [1.746, 5.941, 3.333], [2.905, 2.358, 8.658], [1.557, 4.268, 10.158]], "Si": [[0.409, 6.387, 2.535], [4.406, 3.003, 8.881], [4.669, 10.119, 6.834], [9.519, 1.596, 5.08], [4.288, 7.133, 5.635], [0.599, 9.349, 3.212], [0.27, 5.357, 9.924], [6.414, 7.277, 0.088], [7.459, 4.81, 9.018], [6.453, 8.917, 4.738], [4.43, 4.133, 5.937], [1.202, 9.022, 0.93], [4.414, 2.844, 3.335], [3.202, 5.407, 3.681], [5.855, 1.331, 1.045], [4.233, 9.475, 9.941], [2.553, 0.918, 7.857], [1.352, 3.683, 4.584], [3.018, 0.955, 1.948], [6.822, 1.809, 8.288], [5.723, 6.574, 2.913], [2.241, 3.695, 1.581], [1.437, 8.234, 5.886], [8.337, 3.746, 6.594], [7.992, 0.368, 2.954], [9.301, 7.976, 9.668], [8.208, 7.749, 2.655], [2.1, 7.667, 8.757], [9.628, 1.313, 7.687], [9.461, 6.087, 5.194], [9.855, 2.6, 2.301], [4.78, 5.787, 8.402], [2.299, 0.94, 4.878]]}}, "run_times": ["melt and quench on the learned potential PET-MAD-S 1.6, 6 runs (97 to 102 atoms): 3,140 to 3,469 s each on 4 vCPUs (Intel Xeon).", "r²SCAN+rVV10 relaxation in VASP, 6 runs (97 to 102 atoms): 178 to 287 s each on 16 vCPUs (AMD EPYC, Intel Xeon).", "r²SCAN response to a field in VASP, 4 runs (97 to 102 atoms): 365 to 774 s each on 16 vCPUs (AMD EPYC, Intel Xeon).", "r²SCAN+rVV10 force constants in VASP, 4 runs (97 to 102 atoms): 355 to 738 s each on 16 vCPUs (AMD EPYC, Intel Xeon).", "r²SCAN+rVV10 elastic constants in VASP, 6 runs (97 to 102 atoms): 526 to 906 s each on 16 vCPUs (AMD EPYC, Intel Xeon).", "HSE06 levels in VASP, 4 runs (97 to 102 atoms): 110 to 133 s each on 16 vCPUs (AMD EPYC).", "r²SCAN optical spectrum in VASP, 4 runs (97 to 102 atoms): 309 to 697 s each on 16 vCPUs (AMD EPYC, Intel Xeon)."]}